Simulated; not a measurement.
{"film": "amorphous La₂Si₂O₇", "gas": "O₂", "method": "Plane-wave PAW DFT in VASP 6.6.1, at Γ, in fixed periodic cells with one neutral molecule or atom of the gas. The learned potential PET-MAD-S 1.6, with D3, proposed the sites and paths, and chose the optimiser's steps. It knows no spin, so it was shown N₂ in place of O₂. The search can therefore miss places where O₂ takes an electron from the film or reacts with it. Any structure here was then relaxed on r²SCAN+rVV10's own forces, with a cutoff of 400 eV and VASP's standard PAW datasets for most non-metals. Those settings also gave the vibrations, and leave multiple bonds such as N₂'s about 1% too long. Energies are single points at those structures, with more accurate datasets and a cutoff of 600 eV, in r²SCAN+rVV10, rev-vdW-DF2, PBE0-D3(BJ) and r²SCAN. The last lacks long-range dispersion, and any of them may prefer another site or path than the first's. O₂ is held in its triplet. Energies have no zero-point or thermal term, unless they say so.", "cells": "The film is modelled by 6 periodic cells, with no surface, which were chosen from 8 for a low energy, a wide gap and few dangling bonds. First the learned potential PET-MAD-S 1.6 quenched them from the melt at a median of about 70 K/ps, with springs to keep hot anions from pairing. r²SCAN, in an earlier build of our DFT code, then aged each by keeping whichever of over 100 local disturbances lowered it, and r²SCAN+rVV10 relaxed it to zero stress. This case tried 5 of them, with their atoms relaxed again in VASP.", "check_against_measurements": "This case has no verdict of its own. r²SCAN+rVV10's medians, with zero-point energy, were compared with measurements by marks that were set beforehand. For He, Ne, H₂, O₂, Ar and N₂ in plain, melt-quenched amorphous SiO₂ they're 0.07 eV from silica glass's heats of solution on average, and five bind too strongly. That passes the mark of 0.1 eV, but is 64% of their mean size, so it shows little more than that they're small. SiO₂ of ordinary density that was built by bond switching does the same.", "known_errors": "These are in r²SCAN+rVV10, with percentages of the values' mean size. A case's cells scatter by 0.12 eV (33%) on average, as a standard deviation, so a median of five is itself rough. In cells of 22 films, nearly all of light elements, eight k-points, relaxing at the final settings, or single points in a second code (our DFT code) each moved the value by at most 0.006 eV (under 2%) on average, as did eight copies of the cell with one molecule, in the learned potential. A harder search from another seed found a site more than 0.05 eV lower in 1 of 30 cells, by 0.38 eV (57% of that one).", "film_alone": {"atoms_in_a_cell": {"La": 20, "O": 70, "Si": 20}, "density_g_per_cm3": 4.71, "median_gap_at_Γ_eV": {"r²SCAN+rVV10": 4.51, "rev-vdW-DF2": 3.98, "PBE0-D3(BJ)": 6.59, "r²SCAN": 4.6}}, "definitions": "A cell's energy of solution is that of moving one molecule or atom from the vacuum to the lowest site found in that cell, and is negative where it binds. The gas has to stay whole, with no new covalent bond, though it may bind to a metal's ion, and H₂O, NH₃, HF and H₂ to any cation. The potential relaxed it from dozens of starts in each cell, and r²SCAN+rVV10 from the lowest few of those. A real film also has rare sites that cells so small lack, which could hold the first of a gas more tightly. The gas's vibrations are harmonic, with the film held. One whose force constant is negative or under 0.05 eV/Å² is listed as soft, and is raised to that wherever it's used. The film's strain energy is that of its atoms as they stand, with the gas taken away, minus the relaxed film's. Two of the film's atoms count as bonded up to 0.33 Å beyond their covalent radii's sum, but not a metal to a metal, Si or Ge, nor two cations that only share an edge. A bond is listed as broken or made only if their distance also changes by more than 0.5 Å.", "cells_with_a_value": 5, "free_gas_in_r²SCAN+rVV10": {"bonds_Å": [1.224], "wavenumbers_per_cm": [1640]}, "median_energy_of_solution_eV": {"r²SCAN+rVV10": 0.06, "rev-vdW-DF2": 0.15, "PBE0-D3(BJ)": 0.42, "r²SCAN": 0.41}, "methods_with_dispersion_agree": {"on_the_sign": true, "spread_eV": 0.36, "as_a_percent_of_r²SCAN+rVV10's": 600}, "r²SCAN+rVV10's_median_with_the_gas's_zero-point_energy_eV": 0.1, "by_cell": {"cell 1": {"energy_above_the_free_gas_eV": {"r²SCAN+rVV10": 0.28, "rev-vdW-DF2": 0.47, "PBE0-D3(BJ)": 0.55, "r²SCAN": 0.6}, "r²SCAN+rVV10": {"zero-point_energy_above_the_free_gas's_eV": 0.06, "gas's_wavenumbers_per_cm": [130, 160, 190, 210, 270, 1600], "gas's_bonds_Å": [1.222], "nearest_contacts_Å": "O···O 2.45, O···O 2.52, O···O 2.55, O···O 2.74, O···O 2.77, O···O 2.80", "gas's_Bader_charge": -0.09, "gas's_share_of_its_free_spin": 0.94, "from_its_centre_to_the_untouched_film's_nearest_atom_Å": 2.35, "film's_largest_move_Å": "O 0.34", "film's_strain_energy_eV": 0.21, "film's_bonds_changed": "none", "gas's_atoms_from_its_centre_Å": "O -0.17 -0.07 0.58; O 0.17 0.07 -0.58", "film's_atoms_within_4_Å_of_that_centre": "O -0.15 2.48 0.54; O 1.75 -1.52 1.05; O -2.52 0.77 0.23; O -0.45 -2.73 -0.03; O 2.19 1.40 1.57; Si 0.67 -2.75 1.15; La -0.33 -1.83 -2.58; O -2.48 -1.15 -1.65; Si -2.96 0.35 -1.25; O 1.71 -0.52 -2.80; O 0.36 1.80 -2.77; La 0.17 1.74 2.88; Si -2.96 0.21 1.68; O -2.22 1.55 -2.10; O -1.99 0.74 2.84; La 1.98 3.01 -0.45; Si 1.72 1.02 -3.29; O -3.20 -1.39 1.66; O 0.24 -2.75 2.71; Si -1.16 1.57 -3.37; O 3.90 0.40 -0.18; La 3.32 -2.02 -0.61"}}, "cell 2": {"energy_above_the_free_gas_eV": {"r²SCAN+rVV10": 0.06, "rev-vdW-DF2": 0.15, "PBE0-D3(BJ)": 0.42, "r²SCAN": 0.41}, "r²SCAN+rVV10": {"zero-point_energy_above_the_free_gas's_eV": 0.04, "gas's_wavenumbers_per_cm": [70, 110, 140, 170, 180, 1560], "gas's_bonds_Å": [1.23], "nearest_contacts_Å": "O···O 2.76, O···O 2.77, O···O 2.78, O···O 2.87, O···O 2.88, O···La 2.95", "gas's_Bader_charge": -0.08, "gas's_share_of_its_free_spin": 0.96, "from_its_centre_to_the_untouched_film's_nearest_atom_Å": 2.32, "film's_largest_move_Å": "O 1.32", "film's_strain_energy_eV": 0.35, "part_of_that_which_stays_once_the_film_is_relaxed_without_the_gas_eV": 0.28, "film's_bonds_changed": {"broken": {"La–O": 3}, "made": {"La–O": 3}}, "gas's_atoms_from_its_centre_Å": "O 0.25 -0.56 0.04; O -0.25 0.56 -0.04", "film's_atoms_within_4_Å_of_that_centre": "O -0.09 0.04 -2.76; O -0.67 -0.45 2.76; O -2.69 -1.11 -0.04; O 0.54 1.99 2.21; O 2.66 1.33 -0.82; O -2.39 1.04 -1.72; La 2.00 0.20 2.44; O 3.05 -0.97 0.57; La 0.76 -2.20 -2.35; Si 3.38 -0.12 -0.72; Si -3.36 -0.12 -1.14; La -2.90 0.34 2.08; O -1.69 3.01 1.16; Si -0.07 3.35 1.57; La 1.23 1.95 -2.92; Si -0.54 -2.03 3.08; O -0.76 3.00 -2.22; O 0.81 3.75 0.28; O 3.07 -1.03 -2.06; O 1.15 -2.19 3.08; O -1.13 -3.17 2.08"}}, "cell 3": {"energy_above_the_free_gas_eV": {"r²SCAN+rVV10": -0.27, "rev-vdW-DF2": -0.17, "PBE0-D3(BJ)": -0.05, "r²SCAN": 0.03}, "r²SCAN+rVV10": {"zero-point_energy_above_the_free_gas's_eV": 0.03, "gas's_wavenumbers_per_cm": [50, 110, 110, 130, 160, 1570], "gas's_bonds_Å": [1.23], "nearest_contacts_Å": "O···O 2.65, O···O 2.82, O···O 2.83, O···La 2.83, O···O 2.87, O···O 3.01", "gas's_Bader_charge": -0.1, "gas's_share_of_its_free_spin": 0.96, "from_its_centre_to_the_untouched_film's_nearest_atom_Å": 2.81, "film's_largest_move_Å": "O 0.15", "film's_strain_energy_eV": 0.04, "film's_bonds_changed": "none", "gas's_atoms_from_its_centre_Å": "O 0.52 0.30 0.15; O -0.52 -0.30 -0.15", "film's_atoms_within_4_Å_of_that_centre": "O 0.70 0.93 -2.59; O 0.23 2.49 1.61; O 1.00 -2.94 0.36; O 2.37 -1.24 1.62; O 2.60 -1.46 -1.14; O -1.42 2.86 -0.63; Si -1.22 2.90 0.98; Si 2.44 -2.21 0.30; O -1.01 -1.02 -3.03; La -3.03 -1.24 0.75; La 0.19 -2.81 -1.90; O -2.13 -2.62 -0.66; O -1.78 -0.23 3.00; La 0.38 0.91 3.44; O -2.50 2.04 1.57; Si 0.16 -0.13 -3.69; La 0.27 3.19 -2.30"}}, "cell 4": {"energy_above_the_free_gas_eV": {"r²SCAN+rVV10": -0.15, "rev-vdW-DF2": 0.0, "PBE0-D3(BJ)": 0.08, "r²SCAN": 0.17}, "r²SCAN+rVV10": {"zero-point_energy_above_the_free_gas's_eV": 0.04, "gas's_wavenumbers_per_cm": [110, 130, 140, 180, 190, 1600], "gas's_bonds_Å": [1.224], "nearest_contacts_Å": "O···O 2.65, O···O 2.73, O···O 2.73, O···O 2.82, O···O 2.83, O···O 2.85", "gas's_Bader_charge": -0.06, "gas's_share_of_its_free_spin": 0.97, "from_its_centre_to_the_untouched_film's_nearest_atom_Å": 2.67, "film's_largest_move_Å": "O 0.11", "film's_strain_energy_eV": 0.07, "film's_bonds_changed": "none", "gas's_atoms_from_its_centre_Å": "O 0.56 -0.21 -0.11; O -0.56 0.21 0.11", "film's_atoms_within_4_Å_of_that_centre": "O 1.45 1.90 1.38; O -1.50 -1.86 -1.56; O -0.08 -0.59 2.81; O -0.21 0.75 -2.82; O -0.23 -3.05 0.34; O -1.21 2.26 1.80; Si -1.71 -2.69 -0.21; O 2.65 -1.00 -1.56; O -2.43 -1.86 1.06; O -2.42 1.57 -1.52; La 1.02 -2.65 -1.77; Si -1.11 2.02 -2.43; O -0.34 3.07 -1.41; Si 0.27 2.71 2.23; La 2.18 -0.08 2.87; La 2.36 1.11 -2.65; O 2.20 -2.47 1.79; O 2.93 2.21 -0.82; Si 2.95 2.32 0.78; Si -3.67 -0.75 1.05; O -3.85 -0.41 -0.51; O -3.43 0.61 1.90; La -0.26 -2.78 2.84"}}, "cell 5": {"energy_above_the_free_gas_eV": {"r²SCAN+rVV10": 0.45, "rev-vdW-DF2": 0.57, "PBE0-D3(BJ)": 0.65, "r²SCAN": 0.76}, "r²SCAN+rVV10": {"zero-point_energy_above_the_free_gas's_eV": 0.04, "gas's_wavenumbers_per_cm": [90, 100, 150, 180, 190, 1510], "gas's_bonds_Å": [1.235], "nearest_contacts_Å": "O···O 2.64, O···O 2.65, O···La 2.74, O···O 2.76, O···La 2.79, O···O 2.86", "gas's_Bader_charge": -0.14, "gas's_share_of_its_free_spin": 0.93, "from_its_centre_to_the_untouched_film's_nearest_atom_Å": 1.63, "film's_largest_move_Å": "O 1.75", "film's_strain_energy_eV": 0.63, "part_of_that_which_stays_once_the_film_is_relaxed_without_the_gas_eV": 0.36, "film's_bonds_changed": {"broken": {"La–O": 7}, "made": {"La–O": 8}}, "gas's_atoms_from_its_centre_Å": "O 0.23 0.53 -0.21; O -0.23 -0.53 0.21", "film's_atoms_within_4_Å_of_that_centre": "O -0.66 0.27 2.70; O -0.03 -0.79 -2.73; O -2.16 1.90 -0.18; La 1.63 2.17 1.48; O 2.65 1.52 -0.56; La -0.50 -2.77 -1.43; O -3.18 -0.42 -0.10; O 1.84 -2.63 -0.43; Si -3.05 0.88 -1.05; O 2.68 0.08 2.10; O -0.14 -2.40 2.44; O -2.20 -2.75 0.20; Si 0.88 0.35 -3.43; Si -0.20 -1.09 3.39; O -2.36 0.91 -2.52; O 0.80 1.91 -2.93; La -2.37 1.84 2.21; La 3.67 -0.60 -0.52; La -1.16 3.00 -2.15; O -0.31 3.06 2.54"}}}, "run_times": ["r²SCAN+rVV10 relaxation and vibrations of the free gas, in VASP (2 atoms): 442 s on 16 vCPUs (AMD EPYC).", "single points in r²SCAN+rVV10, then rev-vdW-DF2, then r²SCAN, then PBE0-D3(BJ), in VASP, 16 runs (2 to 112 atoms): 340 to 21,146 s each on 16 vCPUs (AMD EPYC, Intel Xeon).", "r²SCAN+rVV10 relaxation of the film alone, in VASP, 12 runs (110 atoms): 386 to 12,515 s each on 16 vCPUs (AMD EPYC, Intel Xeon).", "the search for sites and paths with the learned potential PET-MAD-S 1.6, 5 runs (112 atoms): 7,194 to 11,005 s each on 16 vCPUs (AMD EPYC, Intel Xeon).", "r²SCAN+rVV10 relaxation of the gas at a site, in VASP, 11 runs (112 atoms): 783 to 3,988 s each on 16 vCPUs (AMD EPYC, Intel Xeon).", "r²SCAN+rVV10 search for the saddle at a top, in VASP, 41 runs (112 atoms): 1,433 to 15,399 s each on 16 vCPUs (AMD EPYC, Intel Xeon).", "r²SCAN+rVV10 relaxations from both sides of the highest top, in VASP, 5 runs (112 atoms): 3,656 to 23,652 s each on 16 vCPUs (AMD EPYC, Intel Xeon).", "single points in r²SCAN+rVV10, in VASP, 10 runs (110 atoms): 579 to 1,319 s each on 16 vCPUs (AMD EPYC, Intel Xeon).", "r²SCAN+rVV10 vibrations of the gas in the held film, in VASP, 10 runs (112 atoms): 2,381 to 4,829 s each on 16 vCPUs (AMD EPYC, Intel Xeon).", "a relaxation of the gas at a site, in VASP, with no result as it passed its time limit: 21,604 s on 16 vCPUs (Intel Xeon).", "r²SCAN+rVV10 relaxation of the gas at a site, in VASP (112 atoms): 1,297 s on 32 vCPUs (AMD EPYC)."]}